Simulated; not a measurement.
{"formula": "CdFe2F6", "space_group": "P4_2/mnm", "property": "relaxed structure and formation energy", "method": {"name": "r²SCAN+U (U = 2.5 eV on Fe)", "program": "dft", "known_error": "On oxides and halides with a U in our tests, it missed measured formation enthalpies by 0.03 eV per atom and volumes by 1% on average. Its competing phases and elements may have used any of our builds. Put on one zero, their energies agreed within 0.13 meV per atom in nine of ten, but about one magnetic run in fifty ended in another state."}, "notes": ["A learned potential took the relaxation's first steps, and DFT finished it. No distortion of lower symmetry was looked for, except any that an order of spins or orbitals brings, so the crystal may be unstable against one.", "The hull is built from a list of measured and predicted phases of these elements, in the same method. Most of those were relaxed by a learned potential and then loosely by DFT, which in a few left the potential's cell as it was.", "The energies of the metals with a U, and of O₂, F₂ and Cl₂, each have a shift that is fitted to measured formation enthalpies.", "In our tests on fluorides of Cr and Co, the method favoured the metal's higher valence by about 0.2 eV per metal atom, which bears on the energy above the hull.", "A label such as F1 counts that element's sites, in the structure's order.", "The formation energy is relative to hcp Cd, Fe's fitted energy and F₂'s fitted energy.", "Our list of phases has no other structure of this formula, so none was compared.", "In our tests on five chlorides and bromides, the gap in r²SCAN with a U was up to 1.5 eV too narrow. We have tested no fluoride, whose gap may be several eV too narrow.", "r²SCAN+U can choose the wrong magnetic order, or give one to a crystal that really has none."], "caution": "Some of these results are doubtful; see the notes after them.", "values": {"formation_energy_eV_per_atom": -2.505, "energy_above_hull_meV_per_atom": 23, "band_gap_eV": 1.88, "gap_is_direct": true, "least_direct_gap_eV": 1.88, "density_g_per_cm3": 4.73, "volume_Å3_per_atom": 13.2, "magnetic_order": "antiferromagnetic", "kind_of_order_is_decided_in_this_method": true, "net_moment_μB_per_formula_unit": 0.0, "dimensions_of_bonding": 3, "is_polar": false, "nearest_neighbours_Å": {"Fe–F": 2.02, "Cd–F": 2.16}, "neighbours": {"Cd": "6 F (2 at 2.16 and 4 at 2.26 Å) [CdF₆ octahedron, angles 77 to 103°]", "Fe": "6 F (2 at 2.02, 2 at 2.11 and 2 at 2.14 Å) [FeF₆ octahedron, angles 73 to 102°]", "F1": "2 Fe at 2.11 Å and 1 Cd at 2.16 Å", "F2": "2 Fe at 2.02 and 2.14 Å and 1 Cd at 2.26 Å"}, "shortest_distances_of_other_pairs_Å": {"Cd–Fe": 3.37, "Fe–Fe": 3.38}, "lowest_mixture_of_other_formulas": [{"formula": "FeF2", "space_group": "P4_2/mnm", "share_of_atoms": 0.667, "formation_energy_eV_per_atom": -2.537, "structure_is_from": "the Materials Project"}, {"formula": "CdF2", "space_group": "Fm-3m", "share_of_atoms": 0.333, "formation_energy_eV_per_atom": -2.509, "structure_is_from": "the Materials Project"}], "energy_above_that_mixture_meV_per_atom": 23}, "structure": {"cell": {"a": 4.842, "c": 10.131}, "sites": [["Cd", "2a", 0, 0, 0], ["Fe", "4e", 0, 0, 0.3331], ["F", "4f", 0.3161, 0.3161, 0], ["F", "8j", 0.2942, 0.2942, 0.3261]], "relaxed_in": "r²SCAN+U (U = 2.5 eV on Fe)", "before_relaxation": {"source": "a guess, made by putting other elements into a known structure and scaling its cell", "space_group": "P4_2/mnm", "cell": {"a": 4.99, "c": 9.958}, "sites": [["Cd", "2a", 0, 0, 0], ["Fe", "4e", 0, 0, 0.3326], ["F", "4f", 0.3211, 0.3211, 0], ["F", "8j", 0.295, 0.295, 0.3196]]}}, "notes_on_the_results": {"notes": ["Through its 6 F, Cd shares edges with 2 Fe, and corners with 8 Fe. Through its 6 F, Fe shares edges with 1 Cd and 1 Fe, and corners with 4 Cd and 4 Fe (Fe–F–Fe 133°).", "Occupations of the d shells' natural orbitals, out of 1 for each spin, with U = 2.5 eV on Fe: Fe, majority 1.00 × 4, 0.99 and minority 0.99, 0.09, 0.06, 0.03 × 2.", "The electrons with a U may settle in several states, and this is the lowest that a search found in this cell.", "The band gap is direct, at Γ."]}, "run_times": {"relaxation_and_ground_state": ["The learned potential PET-OMat, first guess at the structure, which DFT may not use (18 atoms): 6 s on 4 vCPUs (AMD EPYC).", "r²SCAN+U single point, 15 runs: from 12 s (18 atoms, 75 k-points, light settings) to 56 s (36 atoms, 32 k-points, spin-polarised, light settings) on 4 vCPUs (Intel Xeon), summing to 7.0 min.", "r²SCAN+U single point, 8 runs (spin-polarised): from 10 s (18 atoms, 192 k-points) to 34 s (36 atoms, 32 k-points, light settings) on 16 vCPUs (Intel Xeon), summing to 2.6 min.", "r²SCAN+U search for the lowest filling of the orbitals, 2 runs (18 atoms, 18 k-points, spin-polarised, light settings): 32 s to 3.8 min each on 4 vCPUs (Intel Xeon).", "r²SCAN+U relaxation (18 atoms, 75 k-points, spin-polarised, 5 steps): 13 s on 16 vCPUs (Intel Xeon).", "r²SCAN+U single point with band energies, 2 runs (18 atoms, 192 k-points, spin-polarised): 29 s (bands at 3 k-points) and 54 s (bands at 45 k-points) on 16 vCPUs (Intel Xeon).", "Together these used 1.9 vCPU-hours."]}}